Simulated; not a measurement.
{"subject": "InSb with Sc on 3.12% of the In sites (4.5×10²⁰ cm⁻³)", "series": ["Dopants on 3.12% of the In sites of InSb (4.5×10²⁰ cm⁻³)", "Sc on In in InSb"], "host": {"name": "InSb", "space_group": "F-43m", "conventional_vectors_ang": {"a": [6.521, 0.0, 0.0], "b": [0.0, 6.521, 0.0], "c": [0.0, 0.0, 6.521]}, "about": "Its lattice was relaxed beforehand in our DFT code, with r²SCAN+rVV10.", "conduction_edge_at": "Γ", "valence_edge_at": "Γ"}, "cell": {"about": "One neutral dopant in a periodic cell with the undoped lattice, so the dopants form an ordered array, all of them substitutional, with no pairs, clusters or compensating defects. It doesn't show whether so much can be dissolved, or how much of it would be active in a real sample. In particular, one neutral dopant can't form a negative DX centre by taking another's electron.", "formula": "In31Sb32Sc", "nearest_dopants_apart_ang": 13.0, "vectors_ang": [[13.041, 0.0, 0.0], [0.0, 13.041, 0.0], [0.0, 0.0, 13.041]]}, "structure": {"method": "r²SCAN in VASP 6.6.1 (our patched build), on a k-mesh of 3×3×3, through Γ, with our own optimiser. PBEsol first relaxed 6 starts with no symmetry in a cell of 64 atoms: the dopant on its site, with its neighbours moved out or in, with a bond broken in either of two ways, and shaken. r²SCAN then relaxed the lowest few there, each with the symmetry that it nearly had, and the best once more with no symmetry and a bond stretched. A form with less symmetry is taken only if it's lower by about 0.03 eV. In r²SCAN, a dopant whose valence differs from the replaced atom's began with a moment, and unless one is given lost it, or was lower without it. A hybrid's own relaxation, which wasn't run, might trap a carrier that this leaves free.", "site": "In site, beside 4 Sb", "point_group": "-43m", "keeps_the_site's_symmetry": true, "dopant's_move_ang": 0.0, "bonds_ang": ["Sb 2.832", "Sb 2.832", "Sb 2.832", "Sb 2.832"], "the_replaced_atom's_bonds_ang": ["Sb 2.824", "Sb 2.824", "Sb 2.824", "Sb 2.824"], "atoms_near_the_dopant_ang": ["Sc 0.000 0.000 0.000", "Sb -1.635 1.635 -1.635", "Sb -1.635 -1.635 1.635", "Sb 1.635 1.635 1.635", "Sb 1.635 -1.635 -1.635"]}, "lattice_strain": {"method": "r²SCAN in VASP 6.6.1 (our patched build): the doped cell's stress, less the undoped cell's and corrected for the plane waves' cutoff and the forces left on its atoms, over the host's stiffness. This is the strain that would free the cell, to first order, averaged over the dopant's orientations. It includes the free carriers' own effect. The bands below are at the undoped lattice, and the gap's further change is the undoped host's under this strain, in r²SCAN.", "known_error": "Against measured lattices, for 17 dopants in Si, Ge, diamond, GaAs, GaSb and two oxides, the median error in the strain over the dopants' density was 0.25 Å³, or 9%, with every sign right, which passed our check. In those oxides, Nb's in SrTiO₃ was 1% too large, and Sn's in In₂O₃ 37% too small. It has no layered host.", "mean_linear_strain_percent": 0.034, "linear_strain_over_the_dopants'_density_ang3": 0.76, "gap's_further_change_eV": -0.006}, "bands": {"method": "Each method is a self-consistent run in VASP 6.6.1 (our patched build) on the structure above, with a Gaussian smearing of 0.08 eV and no spin–orbit coupling. Our own script unfolds its orbitals by projecting them on the host's Bloch states. A doped cell's band edge is where most of the weight of the host's edge state has gone, so the dopant's own states may lie in the gap beyond it. Where the dopant splits degenerate states, an edge or valley is the mean of those that fold onto one k-point of the cell. Changes are from the same cell with no dopant, and an edge's own shift is against the mean potential at the cores of the host's atoms beyond the dopant's neighbours. A share on an atom is that of the weight within all the atoms' spheres. Carriers count as free where over half of their orbital (or 35%, if that gives a whole number of them) lies on the host's few states nearest the edge, or nearly all on its nearest dozen, and the edge itself holds some. Two filled orbitals that share one such state evenly count as one. The plane waves reach 330 eV, with the PAW files In_d_GW, Sb_GW and Sc_sv. The array folds host states near the conduction edge onto each other, and the dopant's self-consistent potential mixes them. The scattering potential is the root-mean-square matrix element between those that first become nearly level, about 0.74 eV from the edge and 0.83 Å⁻¹ apart, times the cell's volume. Where a second band is nearly level at the same wavevector, the mean includes the element with it too, which may be zero by symmetry. In the Born approximation the rate of scattering between them goes as its square. It isn't a mobility, and says nothing of scattering between other states. It's left out where the dopant mixes them strongly with further levels. Levels are from the doped cell's valence edge, and their ranges are over the k-points that were run. The dopant's own are the states with over a quarter of their weight on it, within the energies that were looked at.", "known_error": "For 11 isovalent dopants in tetrahedral hosts and In₂O₃, HSE06's change of gap, with the lattice free, always had the measured sign, and a median error of 0.02 eV, or 18% (15 to 34% in the meta-GGAs). It missed our check on the differences between one host's dopants. In our tests on F in ZnO and Al in Si, a cutoff of 620 eV with finer grids moved the meta-GGAs' change of gap, Fermi level and mass by at most 1%. For Al in 54 atoms of Si, a finer k-mesh moved HSE06's by 3%, 1% and under 1%. The array's shape matters. For 147 dopants in two shapes of cell, scaled to one concentration, r²SCAN's change of gap differed by a median of 0.012 eV (28% of it), and for one in ten by over 0.04 eV, or more than its own size. ", "HSE06, a screened hybrid": {"k_mesh": "2×2×2, shifted off Γ", "spin": "It was run without spin.", "outcome": "It gives no free carriers.", "undoped_gap_eV": 0.317, "gap_change_eV": 0.162, "conduction_edge": {"shift_eV": 0.088, "weight_kept_percent": 94, "on_the_dopant_percent": 0.3}, "valence_edge": {"shift_eV": -0.074, "weight_kept_percent": 95, "on_the_dopant_percent": 2.8}, "gap_between_the_cell's_filled_and_empty_bands_at_the_k_points_run_eV": 0.479, "conduction_band_at_the_level_that_one_electron_for_each_dopant_would_reach": {"slope_over_the_undoped_band's": 0.92, "at_each_pair_of_k_points": [0.93, 0.92], "with_only_the_seven_nearest_put_down_to_the_array": 0.91, "with_the_array's_own_slowing": 0.88, "weight_kept_percent": 90, "on_the_dopant_percent": 4.6, "mostly_in_its_shell": "d"}, "scattering_potential_for_electrons_eV_ang3": 130.0, "dopant's_own_levels": [{"shell": "d", "lies": "in the conduction band", "filled_percent": 0, "on_the_dopant_percent": 47}, {"shell": "d", "lies": "in the conduction band", "mean_eV": 2.0, "range_eV": [2.0, 2.0], "filled_percent": 0, "on_the_dopant_percent": 27}], "energies_looked_at_eV": [-1.1, 2.7]}, "r²SCAN, a meta-GGA": {"k_mesh": "6×6×6, shifted off Γ", "spin": "It was run without spin.", "outcome": "It gives no free carriers.", "gap_change_eV": 0.166, "conduction_edge": {"shift_eV": 0.09, "weight_kept_percent": 93, "on_the_dopant_percent": 0.3}, "valence_edge": {"shift_eV": -0.077, "weight_kept_percent": 94, "on_the_dopant_percent": 3.5}, "gap_between_the_cell's_filled_and_empty_bands_at_the_k_points_run_eV": 0.272, "conduction_band_at_the_level_that_one_electron_for_each_dopant_would_reach": {"slope_over_the_undoped_band's": 0.9, "at_each_pair_of_k_points": [0.91, 0.89], "with_only_the_seven_nearest_put_down_to_the_array": 0.89, "with_the_array's_own_slowing": 0.85, "weight_kept_percent": 91, "on_the_dopant_percent": 6.9, "mostly_in_its_shell": "d"}, "scattering_potential_for_electrons_eV_ang3": 130.0, "dopant's_own_levels": [{"shell": "d", "lies": "in the conduction band", "mean_eV": 1.43, "range_eV": [1.23, 1.85], "filled_percent": 0, "on_the_dopant_percent": 45}], "energies_looked_at_eV": [-1.0, 2.2]}, "TASK, a meta-GGA made for band gaps": {"k_mesh": "6×6×6, shifted off Γ", "spin": "It was run without spin.", "outcome": "It gives no free carriers.", "gap_change_eV": 0.18, "conduction_edge": {"shift_eV": 0.103, "weight_kept_percent": 92, "on_the_dopant_percent": 0.3}, "valence_edge": {"shift_eV": -0.077, "weight_kept_percent": 95, "on_the_dopant_percent": 3.0}, "conduction_band_at_the_level_that_one_electron_for_each_dopant_would_reach": {"slope_over_the_undoped_band's": 0.91, "at_each_pair_of_k_points": [0.92, 0.9], "with_only_the_seven_nearest_put_down_to_the_array": 0.9, "with_the_array's_own_slowing": 0.86, "weight_kept_percent": 84, "on_the_dopant_percent": 8.0, "mostly_in_its_shell": "d", "on_the_replaced_atom_when_undoped_percent": 1.5}, "scattering_potential_for_electrons_eV_ang3": 130.0, "dopant's_own_levels": [{"shell": "d", "lies": "in the conduction band", "mean_eV": 1.85, "range_eV": [1.61, 2.28], "filled_percent": 0, "on_the_dopant_percent": 47}], "energies_looked_at_eV": [-1.1, 2.7]}, "LAK, a meta-GGA made for gaps and bonding": {"k_mesh": "6×6×6, shifted off Γ", "spin": "It was run without spin.", "outcome": "It gives no free carriers.", "gap_change_eV": 0.158, "conduction_edge": {"shift_eV": 0.082, "weight_kept_percent": 93, "on_the_dopant_percent": 0.3}, "valence_edge": {"shift_eV": -0.075, "weight_kept_percent": 94, "on_the_dopant_percent": 3.3}, "conduction_band_at_the_level_that_one_electron_for_each_dopant_would_reach": {"slope_over_the_undoped_band's": 0.88, "at_each_pair_of_k_points": [0.89, 0.87], "with_only_the_seven_nearest_put_down_to_the_array": 0.86, "with_the_array's_own_slowing": 0.82, "weight_kept_percent": 91, "on_the_dopant_percent": 9.0, "mostly_in_its_shell": "d", "on_the_replaced_atom_when_undoped_percent": 1.6}, "scattering_potential_for_electrons_eV_ang3": 130.0, "dopant's_own_levels": [{"shell": "d", "lies": "in the conduction band", "mean_eV": 1.53, "range_eV": [1.35, 1.89], "filled_percent": 0, "on_the_dopant_percent": 49}], "energies_looked_at_eV": [-1.2, 2.3]}}, "run_times": ["PBEsol relaxation of a doped cell in VASP, 6 runs (64 atoms): 277 to 702 s each on 8 vCPUs (AMD EPYC, Intel Xeon).", "r²SCAN relaxation of a doped cell in VASP, 2 runs (64 atoms): 487 to 1,877 s each on 32 vCPUs (AMD EPYC, Intel Xeon).", "r²SCAN stress of the doped cell in VASP (64 atoms): 1,399 s on 32 vCPUs (AMD EPYC).", "r²SCAN stress of the undoped cell in VASP (64 atoms): 1,483 s on 32 vCPUs (AMD EPYC).", "r²SCAN bands of the doped cell in VASP (64 atoms): 1,139 s on 32 vCPUs (AMD EPYC).", "r²SCAN bands of the undoped cell in VASP (64 atoms): 1,337 s on 32 vCPUs (AMD EPYC).", "TASK bands of the doped cell in VASP (64 atoms): 1,706 s on 32 vCPUs (AMD EPYC).", "TASK bands of the undoped cell in VASP (64 atoms): 1,021 s on 32 vCPUs (Intel Xeon).", "LAK bands of the doped cell in VASP (64 atoms): 1,180 s on 32 vCPUs (AMD EPYC).", "LAK bands of the undoped cell in VASP (64 atoms): 1,173 s on 32 vCPUs (AMD EPYC).", "HSE06 bands of the doped cell in VASP (64 atoms): 4,977 s on 32 vCPUs (Intel Xeon).", "HSE06 bands of the undoped cell in VASP (64 atoms): 4,522 s on 32 vCPUs (Intel Xeon)."]}